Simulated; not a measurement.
{"formula": "Ni2Pt3Au", "space_group": "P4/mmm", "property": "magnetic ground state among collinear orders", "method": {"name": "r²SCAN", "program": "dft", "known_error": "On metals of V to Ni other than oxides and halides in our tests, it told rightly whether a magnet has a net moment or is an antiferromagnet in 82 of 96, made strong magnets' net moments 14% too large on average, and gave moments to 13 of 22 that have no magnetic order. Its competing phases and elements may have used any of our builds. Put on one zero, their energies agreed within 0.13 meV per atom in nine of ten, but about one magnetic run in fifty ended in another state."}, "notes": ["The moments are spins alone, and a site's is that within a sphere whose radius is about 0.4 of its atom's shortest bond.", "A label such as Pt1 counts that element's sites, in the structure's order.", "The values with spin–orbit coupling rest on a further run, with no atom moved and the spins started along c. All the others leave it out.", "Moments that are too large can reverse the polarisation's sign, as they do in iron.", "In our tests r²SCAN made most magnetic metals' net moments too large, a few by over half. A weak moment can be several times too large, and even a large one may not be real."], "caution": "Some of these results are doubtful; see the notes after them.", "structure": {"cell": {"a": 2.758, "c": 11.222}, "sites": [["Ni", "2g", 0, 0, 0.1566], ["Pt", "1c", 0.5, 0.5, 0], ["Pt", "2h", 0.5, 0.5, 0.3076], ["Au", "1b", 0, 0, 0.5]], "relaxed_in": "r²SCAN", "starting_structure": "a calculated one from the Alexandria database"}, "values": {"magnetic_order": "ferromagnetic", "kind_of_order_is_decided_in_this_method": true, "net_moment_μB_per_formula_unit": 2.96, "magnetisation_T": 0.4, "site_moments_μB": {"Ni": 1.05, "Pt1": 0.42, "Pt2": 0.3}, "spin_polarisation_at_fermi_level_percent": -60, "with_spin_orbit": {"sizes_of_spin_moments_μB": {"Ni": 1.01, "Pt": {"from": 0.27, "to": 0.4}}, "net_spin_moment_μB_per_formula_unit": 2.81}, "without_it_on_the_same_k_points": {"sizes_of_spin_moments_μB": {"Ni": 1.06, "Pt": {"from": 0.3, "to": 0.41}}, "net_spin_moment_μB_per_formula_unit": 2.95}, "list_of_orders": [{"order": "parallel spins", "energy_meV_per_magnetic_atom": 0}, {"order": "spins opposed in none of the Ni–Ni pairs at 2.76 Å, none at 3.51 Å and all at 7.71 Å", "energy_meV_per_magnetic_atom": 16.1}, {"order": "spins opposed in none of the Ni–Ni pairs at 2.76 Å, all at 3.51 Å and all at 7.71 Å (no moment on Pt)", "energy_meV_per_magnetic_atom": 30}, {"order": "spins opposed in all of the Ni–Ni pairs at 2.76 Å, all at 3.51 Å and all at 7.71 Å (no moment on Pt)", "energy_meV_per_magnetic_atom": 31}]}, "ground_state": {"method": "r²SCAN", "program": "dft", "energy_above_hull_meV_per_atom": 34}, "notes_on_the_results": {"notes": ["By their coarse meshes of k-points, the list's energies can be several meV off.", "The polarisation is averaged over about 0.1 eV, and is negative since it favours the minority spin.", "This is the lowest state found from 15 collinear starts. The list's distances and energies, per Ni, are from rougher runs with fewer k-points, on the structure relaxed from parallel spins. With the full k-points, and relaxed only where that promised a gain, the best other state lies 5.4 meV per Ni higher. The list leaves out further states, from +61 up."]}}